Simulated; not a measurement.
{"formula": "Ba3W2O9", "space_group": "R-3m", "property": "quasiparticle band gap", "method": {"name": "G₀W₀ from r²SCAN, without phonons or spin–orbit coupling, but for the values that name the coupling", "program": "dft", "known_error": "In our tests on 47 oxides of early transition metals, G₀W₀ from r²SCAN was nearly always too wide: by 0.3 eV on average against ten band gaps, and by 1.2 against 37 edges of absorption. With Ti, V or Cr that is probably partly because our basis is incomplete."}, "notes": ["For the gap with spin–orbit coupling, each band edge is moved as the coupling moves it in r²SCAN.", "Excitons absorb light below this gap: by some tens of meV in a covalent semiconductor, by up to several tenths of an eV in an oxide, and by 1 to 4 eV where molecular ions or separate groups, such as NO₂⁻ or VO₄³⁻, hold them.", "The DFT code gives the quasiparticle levels, and our own scripts extrapolate them in plane waves and k-points and interpolate them onto a denser mesh of k-points.", "Coordinates of k are in the reciprocal axes of the conventional cell."], "caution": "Some of these results are doubtful; see the notes after them.", "values": {"band_gap_eV": 4.52, "gap_type": "direct, or nearly so", "valence_top_at": "Γ", "conduction_bottom_at": "Γ", "least_direct_gap_eV": 4.52, "numerical_error_eV": 0.07, "quasiparticle_weight_at_valence_top": 0.75, "quasiparticle_weight_at_conduction_bottom": 0.8, "gap_between_the_same_states_in_r²SCAN_eV": 3.18, "gap_between_the_same_states_with_bare_exchange_eV": 13.0, "band_gap_with_spin_orbit_eV": 4.44, "least_direct_gap_with_spin_orbit_eV": 4.44}, "structure": {"cell": {"a": 5.742, "c": 20.9}, "sites": [["Ba", "3a", 0, 0, 0], ["Ba", "6c", 0, 0, 0.2122], ["W", "6c", 0, 0, 0.3944], ["O", "9e", 0.5, 0, 0], ["O", "18h", 0.1584, 0.8416, 0.5624]], "relaxed_in": "r²SCAN", "starting_structure": "a calculated one from the Open Quantum Materials Database"}, "ground_state": {"method": "r²SCAN", "program": "dft", "energy_above_hull_meV_per_atom": 0, "band_gap_eV": 3.16, "band_gap_with_spin_orbit_eV": 3.09, "magnetic_order": "none"}, "notes_on_the_results": {"notes": ["Other k-points, in another valley or along a flat band, lie so near an edge in energy that whether the gap is direct is too close to tell. Taken at face value, the valence band is about as high at a point near k = (0.24, 0, 0.27) as at Γ.", "In r²SCAN the valence-band top is at a point near k = (0.29, 0, 0.2), where G₀W₀'s band is too near its own top to tell which is higher.", "On 32 k-points, with the screening and the empty bands cut off at 100 eV, G₀W₀'s gap is an unconverged 4.34 eV. Extrapolating the mesh, from 16 and 32 points, changes that by 0.00 eV. Extrapolating the basis, by runs with harder PAW files and cutoffs of up to 260 eV on a coarser mesh, and by a remainder that is fitted to higher cutoffs in small cells, changes it by +0.18 eV. The numerical error is about ±0.07 eV, mostly from the basis."]}, "run_times": {"this_property": ["G₀W₀@r²SCAN quasiparticle energies with their ground state, 5 runs (14 atoms): from 11 s (4 k-points, 508 bands, 100 eV screening cutoff) to 36 s (4 k-points, 1,027 bands, 165 eV screening cutoff) on 4 vCPUs (Intel Xeon), summing to 1.8 min.", "G₀W₀@r²SCAN quasiparticle energies with their ground state (14 atoms, 4 k-points, 1,964 bands, 260 eV screening cutoff): 27 s on 16 vCPUs (Intel Xeon).", "r²SCAN single point with band energies, 2 runs (14 atoms, 4×4×4 k-mesh): 9 s (bands at 2 k-points) and 10 s (bands at 4 k-points) on 4 vCPUs (Intel Xeon).", "r²SCAN+SOC single point with band energies (14 atoms, 4×4×4 k-mesh, with a search for the band edges over many further k-points): 7 s on 16 vCPUs (AMD EPYC).", "Together these used 18 vCPU-minutes."]}}